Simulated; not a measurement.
{"material": "amorphous Hf₁O₁.₇₁N₀.₁₉ on GaN", "family": "amorphous insulators on GaN and silicon carbide", "design": {"channel": "GaN", "host": "Hf", "guest": null, "share": 0.2, "nitrogen": 0.1}, "what": "one cell of amorphous Hf₁O₁.₇₁N₀.₁₉", "formula": "Hf34N6O59", "method": "Quenched from the melt with the learned potential PET-MAD, which also gave the vibrations, and relaxed with its cell in r²SCAN (our DFT code). The gap with vibrations is from one snapshot, so its difference from the gap at rest is noisy. A gap is at Γ. It passes over one filled level for every 20 anions, and up to as many empty ones that are spread over fewer than ten atoms. The optical permittivity is from r²SCAN in VASP.", "check_against_measurements": {"summary": "Barriers for holes were compared with 18 photoemission values from three groups, mostly of simple oxides on GaN. A change of insulator within one group's values was 0.63 eV off, against 1.03 eV for predicting no change, but among the metal oxides alone it was hardly better than predicting no change. Barriers for electrons failed the same check (1.6 eV off, no better than no change), and oxynitrides, the interface's own dipole and the other properties are unchecked.", "properties": {"barrier for holes": {"bar": "missed, with an error in a change of 0.63 eV, where 0.5 was allowed and predicting no change gives 1.03", "least_change_taken_as_resolved": "0.65 eV"}}, "failed": {"barrier for electrons": "an error in a change of 1.63 eV, against a bar of 0.50 and 1.60 for predicting no change"}}, "known_limit": "Against 12 measured cases on GaN and SiC, ten of this method's conduction edges were within about 0.8 eV, as often high as low. MgO's was about 3 eV too low, and that of an oxide of Al and Ti 1.5 eV too high. So a change in the barrier for electrons between insulators was no better than predicting none.", "caveats": ["By our own rule, a cell is partly crystallised if its cations' strongest Bragg peak is over half a perfect crystal's. Glassy ones have 0.15 to 0.4 of it, and some lie between.", "The hybrid's gaps of these glasses can miss those of real films by about 2 eV either way. Silica's is 9.9 eV against a measured 8.9 (Afanas'ev and Stesmans, 2000), and MgO's barriers on GaN are 2.3 eV for holes and 0.1 for electrons, against a measured 1.2 and 2.8 (Supardan and colleagues, 2019)."], "quench_ps": 14.1, "partly_crystallised": false, "density_g_cm3": 9.073, "optical_permittivity_zz": 4.429, "gap_ev": {"r2scan": 3.972, "hse06": 4.867, "dielectric_dependent_pbe0": 5.411, "dielectric_dependent_pbe0_with_vibrations": 5.339}, "cations": {"Hf": {"anions_around": 6.324, "median_bond_angstrom": 2.107}}, "largest_force_left_ev_angstrom": 0.054, "structure_from_learned_potential": {"lattice_angstrom": [[10.941, 0.0, 0.0], [0.0, 10.941, 0.0], [0.0, 0.0, 10.941]], "sites_fractional": [["O", 0.2927, 0.8066, 0.324], ["Hf", 0.0253, 0.6267, 0.5287], ["N", 0.9826, 0.4267, 0.0938], ["O", 0.6262, 0.9167, 0.5678], ["Hf", 0.6781, 0.3217, 0.8811], ["Hf", 0.0105, 0.326, 0.5813], ["N", 0.654, 0.1916, 0.0165], ["Hf", 0.6584, 0.524, 0.3499], ["O", 0.42, 0.0392, 0.5845], ["O", 0.0295, 0.4546, 0.4301], ["Hf", 0.3307, 0.3752, 0.8557], ["O", 0.0715, 0.288, 0.7573], ["O", 0.855, 0.2182, 0.2118], ["O", 0.1334, 0.7213, 0.6896], ["O", 0.1944, 0.075, 0.191], ["Hf", 0.967, 0.801, 0.2903], ["Hf", 0.4877, 0.8839, 0.6912], ["Hf", 0.251, 0.2365, 0.1254], ["O", 0.3197, 0.4026, 0.4726], ["Hf", 0.3549, 0.9632, 0.9564], ["O", 0.5069, 0.9952, 0.8572], ["O", 0.5122, 0.9226, 0.3301], ["O", 0.3938, 0.7645, 0.5798], ["Hf", 0.5524, 0.2197, 0.1675], ["N", 0.22, 0.6194, 0.4843], ["O", 0.7311, 0.1286, 0.4993], ["O", 0.9713, 0.5953, 0.9126], ["O", 0.8514, 0.2767, 0.6375], ["O", 0.3504, 0.8629, 0.1089], ["Hf", 0.1993, 0.4864, 0.3434], ["O", 0.4126, 0.0987, 0.1081], ["O", 0.9852, 0.0702, 0.7217], ["Hf", 0.2356, 0.7201, 0.1711], ["N", 0.8796, 0.7181, 0.6471], ["N", 0.6873, 0.48, 0.7208], ["O", 0.7426, 0.6446, 0.9022], ["O", 0.9856, 0.9986, 0.3137], ["O", 0.0844, 0.8386, 0.1483], ["O", 0.8498, 0.4005, 0.8891], ["Hf", 0.1125, 0.129, 0.3568], ["Hf", 0.0384, 0.4058, 0.918], ["Hf", 0.7704, 0.7958, 0.5154], ["Hf", 0.0037, 0.8763, 0.6838], ["O", 0.1853, 0.7051, 0.9852], ["O", 0.4173, 0.5879, 0.9552], ["O", 0.643, 0.4726, 0.0114], ["Hf", 0.4798, 0.5092, 0.1115], ["O", 0.8707, 0.9479, 0.5638], ["Hf", 0.6311, 0.8151, 0.2447], ["Hf", 0.1612, 0.1227, 0.7349], ["O", 0.885, 0.6758, 0.4066], ["O", 0.0987, 0.6388, 0.269], ["O", 0.5498, 0.4941, 0.498], ["O", 0.2233, 0.062, 0.8953], ["O", 0.174, 0.953, 0.6465], ["O", 0.1888, 0.2953, 0.968], ["O", 0.4026, 0.3377, 0.0705], ["Hf", 0.8454, 0.5751, 0.7618], ["Hf", 0.8078, 0.0927, 0.672], ["O", 0.5597, 0.3941, 0.2448], ["O", 0.5785, 0.6425, 0.1958], ["O", 0.5316, 0.2473, 0.5309], ["Hf", 0.9334, 0.3698, 0.2643], ["O", 0.7854, 0.8875, 0.3278], ["O", 0.6682, 0.2063, 0.7407], ["O", 0.0547, 0.8108, 0.4698], ["O", 0.4035, 0.1496, 0.354], ["Hf", 0.3443, 0.9822, 0.2643], ["Hf", 0.3904, 0.5726, 0.5491], ["O", 0.3451, 0.8321, 0.826], ["O", 0.1905, 0.4968, 0.8532], ["O", 0.1595, 0.2, 0.5407], ["O", 0.8765, 0.7167, 0.1276], ["O", 0.3166, 0.2519, 0.7198], ["Hf", 0.8275, 0.096, 0.3397], ["O", 0.768, 0.9856, 0.8143], ["Hf", 0.0074, 0.7604, 0.9968], ["O", 0.3204, 0.5536, 0.2098], ["Hf", 0.2555, 0.6685, 0.8169], ["O", 0.6534, 0.8988, 0.085], ["O", 0.9568, 0.2169, 0.4209], ["O", 0.5082, 0.383, 0.8453], ["O", 0.9869, 0.4945, 0.6605], ["O", 0.5719, 0.7366, 0.7481], ["Hf", 0.8255, 0.5411, 0.0515], ["Hf", 0.6772, 0.3483, 0.5853], ["Hf", 0.6619, 0.0176, 0.9507], ["Hf", 0.352, 0.2292, 0.5292], ["O", 0.9918, 0.8696, 0.8637], ["Hf", 0.5597, 0.065, 0.4586], ["O", 0.6432, 0.1155, 0.2862], ["O", 0.2302, 0.9997, 0.4145], ["O", 0.647, 0.7044, 0.4075], ["O", 0.7692, 0.4052, 0.4383], ["O", 0.3778, 0.5447, 0.7263], ["Hf", 0.5752, 0.5809, 0.8389], ["O", 0.7967, 0.4945, 0.2265], ["Hf", 0.2346, 0.8306, 0.5041], ["N", 0.1561, 0.3066, 0.2697]]}, "structure_after_r2scan": {"lattice_angstrom": [[11.486, -0.041, 0.114], [-0.041, 10.566, -0.159], [0.114, -0.159, 10.706]], "sites_fractional": [["O", 0.2797, 0.8203, 0.3366], ["Hf", 0.0428, 0.6371, 0.5216], ["N", 0.9722, 0.4463, 0.1082], ["O", 0.6342, 0.9238, 0.5735], ["Hf", 0.682, 0.3233, 0.8899], ["Hf", 0.0072, 0.3273, 0.581], ["N", 0.6491, 0.1867, 0.0192], ["Hf", 0.6386, 0.5156, 0.3457], ["O", 0.4144, 0.0074, 0.5723], ["O", 0.0259, 0.4529, 0.4197], ["Hf", 0.351, 0.3801, 0.8439], ["O", 0.0688, 0.3069, 0.7561], ["O", 0.8453, 0.2196, 0.212], ["O", 0.1366, 0.7283, 0.697], ["O", 0.2053, 0.0544, 0.1955], ["Hf", 0.9623, 0.8056, 0.2829], ["Hf", 0.4923, 0.8702, 0.684], ["Hf", 0.2384, 0.2074, 0.0933], ["O", 0.3236, 0.3842, 0.45], ["Hf", 0.3737, 0.9471, 0.9603], ["O", 0.5184, 0.9806, 0.8528], ["O", 0.5114, 0.9111, 0.3343], ["O", 0.3906, 0.7517, 0.5753], ["Hf", 0.5518, 0.1994, 0.18], ["N", 0.2181, 0.6031, 0.4859], ["O", 0.7261, 0.143, 0.5021], ["O", 0.9753, 0.6049, 0.9075], ["O", 0.8482, 0.2887, 0.638], ["O", 0.3588, 0.848, 0.1147], ["Hf", 0.1945, 0.4697, 0.335], ["O", 0.4184, 0.0898, 0.1069], ["O", 0.9856, 0.09, 0.7093], ["Hf", 0.2265, 0.7252, 0.1793], ["N", 0.886, 0.7362, 0.6592], ["N", 0.7002, 0.4812, 0.72], ["O", 0.75, 0.6548, 0.9028], ["O", 0.9832, 0.0004, 0.3063], ["O", 0.0871, 0.8422, 0.149], ["O", 0.8502, 0.4035, 0.9003], ["Hf", 0.1098, 0.1354, 0.3495], ["Hf", 0.0363, 0.4088, 0.9307], ["Hf", 0.7759, 0.7965, 0.5239], ["Hf", 0.0072, 0.8932, 0.6788], ["O", 0.1875, 0.7145, 0.9839], ["O", 0.4272, 0.5825, 0.9412], ["O", 0.638, 0.4803, 0.0109], ["Hf", 0.4645, 0.5058, 0.1044], ["O", 0.8724, 0.9575, 0.5506], ["Hf", 0.6313, 0.8119, 0.2479], ["Hf", 0.1457, 0.1371, 0.7861], ["O", 0.8986, 0.6915, 0.4156], ["O", 0.0963, 0.6472, 0.2843], ["O", 0.5456, 0.4837, 0.5031], ["O", 0.2525, 0.0652, 0.9264], ["O", 0.1812, 0.9784, 0.6697], ["O", 0.1174, 0.2411, 0.9691], ["O", 0.3666, 0.3375, 0.0334], ["Hf", 0.8543, 0.5786, 0.7582], ["Hf", 0.8121, 0.1012, 0.6708], ["O", 0.5401, 0.3839, 0.2314], ["O", 0.5548, 0.6388, 0.2057], ["O", 0.5148, 0.2337, 0.5534], ["Hf", 0.9076, 0.3819, 0.2756], ["O", 0.7839, 0.8884, 0.3236], ["O", 0.6723, 0.202, 0.7438], ["O", 0.0746, 0.8328, 0.4926], ["O", 0.43, 0.1469, 0.3478], ["Hf", 0.3532, 0.9832, 0.2692], ["Hf", 0.3798, 0.5551, 0.5381], ["O", 0.3559, 0.8166, 0.8203], ["O", 0.2001, 0.4835, 0.8867], ["O", 0.1537, 0.2268, 0.5228], ["O", 0.885, 0.7335, 0.1202], ["O", 0.3002, 0.2362, 0.7247], ["Hf", 0.8282, 0.0942, 0.3425], ["O", 0.7887, 0.9891, 0.8188], ["Hf", 0.0196, 0.7764, 0.9876], ["O", 0.3089, 0.5524, 0.2018], ["Hf", 0.2502, 0.6603, 0.8146], ["O", 0.6453, 0.8901, 0.0803], ["O", 0.953, 0.22, 0.4167], ["O", 0.5209, 0.3813, 0.8277], ["O", 0.9909, 0.5073, 0.6517], ["O", 0.5871, 0.7264, 0.7251], ["Hf", 0.827, 0.5518, 0.0521], ["Hf", 0.668, 0.3407, 0.5858], ["Hf", 0.667, 0.0095, 0.944], ["Hf", 0.335, 0.2019, 0.5248], ["O", 0.023, 0.9067, 0.8684], ["Hf", 0.5643, 0.0655, 0.4638], ["O", 0.6505, 0.1023, 0.2891], ["O", 0.2479, 0.0382, 0.4291], ["O", 0.663, 0.6969, 0.4069], ["O", 0.7527, 0.397, 0.4262], ["O", 0.3547, 0.526, 0.7154], ["Hf", 0.594, 0.585, 0.8395], ["O", 0.7795, 0.5091, 0.2257], ["Hf", 0.2472, 0.8585, 0.5258], ["N", 0.1581, 0.292, 0.2478]]}, "run_times": ["r²SCAN and HSE06 on the channel's crystal in our DFT code (4 atoms): 11 s on 16 vCPUs (Intel Xeon).", "melt, quench and vibrations of the glass with PET-MAD, 6 runs (99 atoms): 1,754 to 2,446 s each on 4 vCPUs (AMD EPYC).", "r²SCAN relaxation of the glass in our DFT code, 6 runs (99 atoms): 129 to 827 s each on 16 vCPUs (AMD EPYC, Intel Xeon).", "levels of the glass in our DFT code, once with HSE06 and twice with dielectric-dependent PBE0, 6 runs (99 atoms): 423 to 873 s each on 16 vCPUs (AMD EPYC, Intel Xeon).", "melt and quench of the insulator on the channel with PET-MAD, 10 runs (284 atoms): 1,059 to 1,994 s each on 16 vCPUs (AMD EPYC).", "r²SCAN relaxation of the stack in our DFT code, 10 runs (374 atoms): 414 to 840 s each on 16 vCPUs (AMD EPYC, Intel Xeon)."]}